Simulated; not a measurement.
{"formula": "Pt8InGa2", "space_group": "C2/m", "property": "plasma frequency and Fermi velocity", "method": {"name": "r²SCAN", "program": "The DFT code and BoltzTraP2 26.3.1", "known_error": "In our tests on 28 metals, its plasma frequencies missed the measured ones by 13% in the median and were mostly too high, most of all in the magnets Fe and FeSn, at 1.7 and 2.6 times the measured."}, "notes": ["BoltzTraP2 interpolated the bands from 7352 irreducible k-points. The sums over the Fermi surface are at 300 K, without spin–orbit coupling. The plasma frequency is Drude's, unscreened. All electrons are taken to have one mean free path λ, which isn't calculated. Correlations that make electrons heavier are left out."], "values": {"plasma_frequency_eV": 3.86, "rms_fermi_velocity_1e5_m_per_s": 3.99, "resistivity_times_mean_free_path_1e-16_ohm_m2": 14.7, "lowest_plasma_frequency_eV": 3.46, "highest_plasma_frequency_eV": 4.39, "resistivity_times_mean_free_path_along_best_axis_1e-16_ohm_m2": 11.8, "resistivity_times_mean_free_path_along_worst_axis_1e-16_ohm_m2": 19.4}, "structure": {"cell": {"a": 14.319, "b": 3.965, "c": 6.38, "beta": 108.71}, "sites": [["Pt", "4i", 0.0957, 0, 0.4729], ["Pt", "4i", 0.1781, 0, 0.934], ["Pt", "4i", 0.3413, 0, 0.7576], ["Pt", "4i", 0.4577, 0, 0.2714], ["In", "2a", 0, 0, 0], ["Ga", "4i", 0.2854, 0, 0.3354]], "relaxed_in": "r²SCAN", "starting_structure": "a calculated one from the Alexandria database"}, "ground_state": {"method": "r²SCAN", "program": "dft", "energy_above_hull_meV_per_atom": 80, "magnetic_order": "none"}, "notes_on_the_results": {"notes": ["The plasma frequency is 4.39 eV at 14° from c, 3.67 along b and 3.46 at 14° from the normal to the bc plane, with a root mean square of 3.86. On their own k-mesh, these sums have 0.56 states per eV and atom at the Fermi level.", "The resistivity times λ is 11.8 × 10⁻¹⁶ Ω m² at 11° from c, 14.8 along b and 19.4 at 11° from the normal to the bc plane, with a harmonic mean of 14.7."]}, "run_times": {"this_property": ["r²SCAN single point with band energies, 17 runs (11 atoms, 270 k-points): from 8 s (bands at 121 k-points) to 54 s (bands at 1,051 k-points) on 16 vCPUs, summing to 6.6 min.", "BoltzTraP2, band interpolation and Boltzmann transport, 4 runs (11 atoms, 7 bands): from 5 s (121 irreducible k-points) to 35 s (2,740 irreducible k-points) on 4 vCPUs (Intel Xeon), summing to 54 s.", "BoltzTraP2, band interpolation and Boltzmann transport (11 atoms, 7 bands, 7,352 irreducible k-points): 2.2 min on 32 vCPUs (AMD EPYC).", "Together these used 3.0 vCPU-hours."]}}